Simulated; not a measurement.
{"step": "Al(CH3CH(CH2)CH3)(acac)* → Al(acac)* + CH3CH(CH2)CH3*", "abbreviations": {"CH3CH(CH2)CH3": "isobutyl, C4H9", "acac": "acetylacetonate, C5H7O2"}, "face": "RuAl(100)", "about": "Part of a network of reactions for the thermal atomic layer deposition of RuAl on itself. The slab was cut from the crystal at rev-vdW-DF2's lattice (a = 2.993 Å), and is 8.8 Å thick, with its lowest 57% of atoms held and Al outermost. In rev-vdW-DF2 it had the lowest surface energy of 8 endings of 5 low-index faces that aren't polar, each in its smallest cell, at chemical potentials midway between those of the film's equilibria with its two neighbouring solids. In rev-vdW-DF2's tests of this slab with Cl, CO and an adatom, a finer k-mesh than the energies' moved an energy of adsorption by up to 0.02 eV (0.9%), a wider cell (where the site was the same) by 0.02 eV (0.9%), and more held layers by 0.02 eV (1.2%), where the percentages are of those energies' mean size.", "method": "Plane-wave PAW DFT in our DFT code. rev-vdW-DF2 made the structures and vibrations, from starts that learned potentials proposed, and r²SCAN+rVV10, optB88-vdW and RPBE are single points on those structures. optB88-vdW is close kin to rev-vdW-DF2, so their agreement shows little, and RPBE has no dispersion, so it binds large fragments too weakly. A star marks what is adsorbed. Each fragment is alone in its cell on a clean face, where a film that grows is crowded and rough. Energies are electronic, with no zero-point energy unless they say so. The slab is Al72Ru54, with its lowest 72 atoms held, in a cell of 1.61 nm² by 27.5 Å, with a dipole correction. Its k-mesh is 2×2 shifted for structures and 3×3 for energies, which are extrapolated from a Gaussian smearing of 0.2 eV. Each energy had a search for lower electronic states. rev-vdW-DF2's also tested for a magnet, and the other methods have spin only where it found one. Wavenumbers are with the slab held still, so by the reduced mass the stretch of a bond to one of its atoms is too low, by up to about half where that atom is much the lighter. Reactants and products are each at their lowest found, and apart, from runs that aren't among those timed here. Atoms count as bonded within 1.22 times the sum of their covalent radii plus 0.1 Å, and hollows of different stacking aren't told apart.", "search": "The learned potential PET-MAD began 18 scans and 40 guesses with the bonds half made, and refined the lowest, which it also tried at 24 other places. Another learned potential climbed from 32 copies of the lowest tops. DFT tried 2 of the lowest paths, and a lower one may exist. Moves between sites and conformers are taken to be faster than the step. One calculator jumped between all these structures, which is the likely cause of any warning on its trajectory's energy.", "known_errors": ["Against 15 barriers of small molecules on Ru, Rh, Ir and NiAl, derived from measurements (three are those of functionals that match molecular beams, one of them RPBE), the mean absolute error was 0.41 eV (46% of the mean size) in rev-vdW-DF2, 0.50 (55%) in r²SCAN+rVV10, 0.35 (39%) in optB88-vdW and 0.16 (18%) in RPBE. On average rev-vdW-DF2 put the 7 from the gas 0.56 eV (77%) too low, the 5 splittings on the surface 0.29 eV (31%) too low and the 3 recombinations 0.28 eV (22%) too high. In rev-vdW-DF2, 29 differences between them of over 0.2 eV (0.87 on average) were 58% off, and 86% had the right sign. So rev-vdW-DF2 missed our pass mark (0.2 eV and 25%, with differences under 50% off and 85% right in sign). RPBE met it. Trends between faces are barely tested. No measured case had a halogen, a precursor or a large ligand, or was on Mo or a silicide.", "In all 26 whole reactions that were checked against tabulated enthalpies (of metal halides, carbonyls and RuO₄), all four methods put the way from the gaseous precursor to the film too far uphill, by a mean 1.6 to 1.9 eV a molecule (47% to 57% of the mean size). Their spread doesn't show this error, and how it's shared among the steps is unknown.", "A random 162 steps were searched again on PET-MAD alone, about three times as hard and from another seed. In rev-vdW-DF2 its top was over 0.1 eV lower (about 14% of a typical barrier) in 24, and that much higher in 11. Only 10 of the lower ones were converged saddles that lead to the products, and those were at most 0.5 eV lower.", "As a test of the program alone, VASP made r²SCAN+rVV10 single points on the same structures for 1099 steps of smaller fragments without spin. Its barriers differed from our DFT code's by a mean 0.004 eV (0.6% of their mean size), and by at most 0.03."], "outcome": "The top is a saddle that was converged on DFT's forces, with a negative curvature along its mode. DFT relaxations from its two sides gave the structures before and after it. Those could stop at 0.05 eV/Å, so either may be a shelf and no true minimum.", "top_above_the_reactants_eV": {"rev-vdW-DF2": 1.03, "r²SCAN+rVV10": 1.14, "optB88-vdW": 1.09, "RPBE": 1.14, "range": "0.11 eV, 10% of their mean size (0.11 eV without RPBE)"}, "reaction_energy_eV": {"rev-vdW-DF2": 0.76, "r²SCAN+rVV10": 1.21, "optB88-vdW": 0.74, "RPBE": 0.72, "range": "0.49 eV, 57% of their mean size (0.47 eV without RPBE)", "signs": "agree"}, "rates": {"about": "By transition-state theory, at kT/h over the highest in free energy of the top and the two sides, with no tunnelling, diffusion or count of equivalent paths. Where two fragments meet, a constant is per site, and is to be multiplied by both coverages. The adsorbate's atoms vibrate harmonically on a rigid slab, with imaginary modes and those under 50 cm⁻¹ raised to that, which understates the entropy of what is loosely bound.", "°C": [200, 300, 400], "forward": {"rev-vdW-DF2_zero_point_change_to_the_top_eV": -0.03, "rev-vdW-DF2_prefactor_over_the_top_at_300_°C_per_s": "2.1e+12", "log10_rate_constant_per_s": {"rev-vdW-DF2": [1.6, 3.5, 4.9], "r²SCAN+rVV10": [0.5, 2.6, 4.1], "optB88-vdW": [1.1, 3.1, 4.5], "RPBE": [0.5, 2.6, 4.1], "range": [1.1, 0.9, 0.8], "range_without_RPBE": [1.1, 0.9, 0.8]}}, "backward": {"rev-vdW-DF2_zero_point_change_to_the_top_eV": 0.02, "rev-vdW-DF2_prefactor_over_the_top_at_300_°C_per_s": "2.9e+11", "log10_rate_constant_per_s": {"rev-vdW-DF2": [8.3, 8.9, 9.2], "r²SCAN+rVV10": [12.0, 11.9, 11.8], "optB88-vdW": [7.5, 8.2, 8.6], "RPBE": [6.8, 7.6, 8.1], "range": [5.2, 4.3, 3.7], "range_without_RPBE": [4.5, 3.7, 3.2]}}}, "in_rev-vdW-DF2": {"apart": {"Al(CH3CH(CH2)CH3)(acac)*": "Al to 3 Al and 1 Ru; C to 1 Al; O to 1 Al (×2)", "Al(acac)*": "Al to 2 Al; O to 1 Al (×2); C to 1 Al", "CH3CH(CH2)CH3*": "C to 1 Al"}, "along_the_path": {"before": {"eV_against_the_top_on_the_structures_mesh": -1.0, "parting_Al1–C2_Å": 1.98, "bonded": "Al to 3 Al and 1 Ru; O to 1 Al (×2); C to 1 Al"}, "top": {"eV_against_the_top_on_the_structures_mesh": 0.0, "parting_Al1–C2_Å": 2.48, "bonded": "Al to 4 Al and 1 Ru; C to 1 Al (×2); O to 1 Al (×2)"}, "after": {"eV_against_the_top_on_the_structures_mesh": -0.17, "parting_Al1–C2_Å": 3.37, "bonded": "Al to 3 Al; C to 1 Al (×2); O to 1 Al (×2)"}}, "at_the_top": {"bonds_to_the_slab_Å": {"Al1–Ru(s)": [2.6], "Al1–Al(s)": [2.6, 2.6, 2.75, 2.84], "C2–Al(s)": [2.16], "O20–Al(s)": [1.94], "C23–Al(s)": [2.27], "O28–Al(s)": [1.87]}, "own_bonds_Å": {"Al1–C2": 2.48, "C2–C5": 1.55, "C5–C7": 1.53, "C5–C11": 1.53, "C15–C19": 1.5, "Al1–O20": 1.87, "C19–O20": 1.4, "C19–C21": 1.36, "C21–C23": 1.46, "C23–C24": 1.52, "Al1–O28": 1.9, "C23–O28": 1.5}, "bader_charge_e": -1.65, "bader_charges_e": {"Al1": 1.77, "C2": -0.7, "C5": 0.07, "C7": 0.02, "C11": 0.02, "C15": 0.04, "C19": 0.38, "O20": -1.45, "C21": -0.06, "C23": -0.07, "C24": 0.04, "O28": -1.43}, "work_function_eV": {"clean": 3.39, "with_it": 3.3}, "d_band_centre_of_the_bonded_atoms_when_clean_eV": -1.23, "largest_move_of_a_slab_atom_Å": 0.29, "wavenumbers_cm-1": "41i 57 62 89 95 112 133 148 175 190 204 216 233 248 250 256 268 287 299 328 344 372 376 394 409 451 496 503 530 557 564 666 724 785 819 863 893 924 927 938 985 990 1008 1012 1039 1039 1139 1148 1157 1181 1184 1272 1281 1294 1341 1342 1351 1355 1364 1407 1411 1424 1430 1432 1436 1443 1448 1601 2703 2765 2891 2900 2910 2915 2922 2945 2956 2979 2983 2983 2987 3000 3023 3051", "structure_Å": "Al1 0.00 0.00 1.58; C2 -0.31 -2.31 2.43; H3 -1.40 -2.53 2.52; H4 -0.19 -1.47 3.16; C5 0.51 -3.48 3.04; H6 0.66 -4.24 2.24; C7 1.89 -3.03 3.51; H8 2.45 -2.54 2.70; H9 1.80 -2.31 4.34; H10 2.48 -3.89 3.87; C11 -0.26 -4.19 4.16; H12 -1.23 -4.56 3.81; H13 -0.44 -3.50 5.00; H14 0.32 -5.05 4.55; C15 3.81 0.18 3.29; H16 4.49 0.95 3.70; H17 4.38 -0.46 2.59; H18 3.47 -0.47 4.11; C19 2.64 0.82 2.60; O20 1.83 -0.12 1.95; C21 2.32 2.13 2.68; H22 3.03 2.76 3.23; C23 1.15 2.84 2.15; C24 0.58 3.87 3.12; H25 0.19 3.39 4.04; H26 1.35 4.60 3.41; H27 -0.25 4.42 2.65; O28 0.05 1.88 1.84; Ru(s) -0.20 -0.23 -1.00; Al(s) -0.25 2.05 0.00; Al(s) 2.07 -0.25 0.03; Al(s) -2.41 -0.22 0.09; Al(s) -0.21 -2.41 0.27; Al(s) 1.80 3.84 0.23"}}, "notes": ["Whatever has over nine atoms other than H is in a wider cell than the rest. Each energy is taken against its own cell's clean slab.", "In r²SCAN+rVV10 the top lies below the reactants or the products, so the barrier is only the rise to the higher of those."], "run_times": ["a search for a fragment's poses with the learned potential PET-MAD (154 atoms): 1,342 s on 16 vCPUs (AMD EPYC).", "a search for a step's saddles with the learned potential PET-MAD (154 atoms): 3,230 s on 16 vCPUs (AMD EPYC).", "rev-vdW-DF2 search for a saddle and its ends in our DFT code, with the learned potential PET-MAD choosing the steps, 2 runs (154 atoms): 1,207 to 4,180 s each on 16 vCPUs (AMD EPYC).", "rev-vdW-DF2 relaxation of a slab in our DFT code (126 atoms): 84 s on 16 vCPUs (AMD EPYC).", "rev-vdW-DF2 single point on a slab in our DFT code, with a search for lower electronic states, 3 runs (126 to 154 atoms): 52 to 669 s each on 16 vCPUs (AMD EPYC).", "r²SCAN+rVV10 single point on a slab in our DFT code, with a search for lower electronic states, 2 runs (126 to 154 atoms): 197 to 325 s each on 16 vCPUs (AMD EPYC).", "optB88-vdW single point on a slab in our DFT code, with a search for lower electronic states, 2 runs (126 to 154 atoms): 82 to 91 s each on 16 vCPUs (AMD EPYC).", "RPBE single point on a slab in our DFT code, with a search for lower electronic states, 2 runs (126 to 154 atoms): 63 s each on 16 vCPUs (AMD EPYC).", "searches for saddles and their ends with a learned potential, and not DFT (154 atoms): 33 s on one shared H100.", "rev-vdW-DF2 force constants of an adsorbate by finite differences in our DFT code, 5 runs (154 atoms): 1,045 to 2,307 s each on 16 vCPUs (AMD EPYC, Intel Xeon)."]}